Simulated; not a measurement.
{"formula": "Sc4Mg", "space_group": "I4/m", "property": "plasma frequency and Fermi velocity", "method": {"name": "r²SCAN", "program": "The DFT code and BoltzTraP2 26.3.1", "known_error": "In our tests on 28 metals, its plasma frequencies missed the measured ones by 13% in the median and were mostly too high, most of all in the magnets Fe and FeSn, at 1.7 and 2.6 times the measured."}, "notes": ["BoltzTraP2 interpolated the bands from 644 irreducible k-points. The sums over the Fermi surface are at 300 K, without spin–orbit coupling. The plasma frequency is Drude's, unscreened. All electrons are taken to have one mean free path λ, which isn't calculated. Correlations that make electrons heavier are left out.", "These are the figures of the magnetic order that is given, and can change much with that order.", "The remaining notes are on the crystal's structure and ground state.", "r²SCAN can give a metal moments that are too large, or that the real one lacks, and can choose the wrong order."], "caution": "The crystal's structure or ground state is in some doubt; see the notes after the results.", "values": {"plasma_frequency_eV": 2.59, "rms_fermi_velocity_1e5_m_per_s": 2.73, "resistivity_times_mean_free_path_1e-16_ohm_m2": 21.4, "lowest_plasma_frequency_eV": 2.45, "highest_plasma_frequency_eV": 2.85, "resistivity_times_mean_free_path_along_best_axis_1e-16_ohm_m2": 18.3, "resistivity_times_mean_free_path_along_worst_axis_1e-16_ohm_m2": 23.3, "spin_polarisation_of_current_percent": -25}, "structure": {"cell": {"a": 7.384, "c": 4.533}, "sites": [["Sc", "8h", 0.1957, 0.3946, 0], ["Mg", "2a", 0, 0, 0]], "relaxed_in": "r²SCAN", "starting_structure": "a calculated one from the Alexandria database"}, "ground_state": {"method": "r²SCAN", "program": "dft", "energy_above_hull_meV_per_atom": 67, "magnetic_order": "ferromagnetic"}, "notes_on_the_results": {"notes": ["The plasma frequency is 2.45 eV in the ab plane and 2.85 along c, with a root mean square of 2.59.", "The resistivity times λ is 23.3 × 10⁻¹⁶ Ω m² in the ab plane and 18.3 along c, with a harmonic mean of 21.4.", "The mean plasma frequency is 1.59 eV for the majority spin and 2.05 eV for the minority spin, which add in squares. In these sums the two spins have 0.44 and 0.42 states per eV and atom, with root-mean-square velocities of 2.34 and 3.09 × 10⁵ m/s. With one relaxation time, the current's spin polarisation is 25%, in favour of the minority spin.", "The remaining notes are on the crystal's structure and ground state.", "Another structure of this formula, one from Alexandria in space group I4/mmm, lies 39 meV per atom below the crystal."]}, "run_times": {"this_property": ["r²SCAN single point with band energies, 5 runs (5 atoms, 768 k-points, spin-polarised): from 10 s (bands at 320 k-points) to 27 s (bands at 644 k-points) on 16 vCPUs, summing to 95 s.", "BoltzTraP2, band interpolation and Boltzmann transport, 3 runs (5 atoms): from 8 s (12 bands, 94 irreducible k-points) to 12 s (13 bands, 644 irreducible k-points) on 4 vCPUs (AMD EPYC), summing to 28 s.", "Together these used 27 vCPU-minutes."]}}